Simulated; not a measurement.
{"formula": "Hf4Co3Al16", "space_group": "P4/mmm", "property": "plasma frequency and Fermi velocity", "method": {"name": "r²SCAN", "program": "The DFT code and BoltzTraP2 26.3.1", "known_error": "In our tests on 28 metals, its plasma frequencies missed the measured ones by 13% in the median and were mostly too high, most of all in the magnets Fe and FeSn, at 1.7 and 2.6 times the measured."}, "notes": ["BoltzTraP2 interpolated the bands from 385 irreducible k-points. The sums over the Fermi surface are at 300 K, without spin–orbit coupling. The plasma frequency is Drude's, unscreened. All electrons are taken to have one mean free path λ, which isn't calculated. Correlations that make electrons heavier are left out.", "The remaining notes are on the crystal's structure and ground state.", "r²SCAN puts the magnetic metals Cr, Fe and Co too low in energy beside many of their compounds, so one that has been made can seem unstable, most of all where that element is among its competing phases."], "structure": {"cell": {"a": 5.827, "c": 10.742}, "sites": [["Hf", "4i", 0, 0.5, 0.1914], ["Co", "1a", 0, 0, 0], ["Co", "2e", 0, 0.5, 0.5], ["Al", "2g", 0, 0, 0.2136], ["Al", "2h", 0.5, 0.5, 0.195], ["Al", "4j", 0.2758, 0.2758, 0], ["Al", "8r", 0.2534, 0.2534, 0.3802]], "relaxed_in": "r²SCAN", "starting_structure": "a calculated one from the Alexandria database"}, "values": {"plasma_frequency_eV": 3.22, "rms_fermi_velocity_1e5_m_per_s": 4.31, "resistivity_times_mean_free_path_1e-16_ohm_m2": 22.4, "lowest_plasma_frequency_eV": 2.16, "highest_plasma_frequency_eV": 3.63, "resistivity_times_mean_free_path_along_best_axis_1e-16_ohm_m2": 17.9, "resistivity_times_mean_free_path_along_worst_axis_1e-16_ohm_m2": 44.8}, "ground_state": {"method": "r²SCAN", "program": "dft", "energy_above_hull_meV_per_atom": 64, "magnetic_order": "none"}, "notes_on_the_results": {"notes": ["The plasma frequency is 3.63 eV in the ab plane and 2.16 along c, with a root mean square of 3.22. On their own k-mesh, these sums have 0.34 states per eV and atom at the Fermi level.", "The resistivity times λ is 17.9 × 10⁻¹⁶ Ω m² in the ab plane and 44.8 along c, with a harmonic mean of 22.4."]}, "run_times": {"this_property": ["r²SCAN single point with band energies, 7 runs (23 atoms, 128 k-points): from 15 s (bands at 147 k-points) to 61 s (bands at 385 k-points) on 16 vCPUs, summing to 3.5 min.", "BoltzTraP2, band interpolation and Boltzmann transport, 4 runs (23 atoms, 9 bands): from 3 s (30 irreducible k-points) to 4 s (385 irreducible k-points) on 4 vCPUs (AMD EPYC), summing to 13 s.", "Together these used 56 vCPU-minutes."]}}